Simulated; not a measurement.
{"formula": "V2As", "space_group": "Cmce", "property": "relaxed structure and formation energy", "method": {"name": "r²SCAN", "program": "dft", "known_error": "On magnetic metals in our tests, it missed measured formation enthalpies by 0.08 eV per atom and volumes by 2% on average. Its competing phases and elements may have used any of our builds. Put on one zero, their energies agreed within 0.13 meV per atom in nine of ten, but about one magnetic run in fifty ended in another state."}, "notes": ["A learned potential took the relaxation's first steps, and DFT finished it. No distortion of lower symmetry was looked for, except any that an order of spins or orbitals brings, so the crystal may be unstable against one.", "The hull is built from a list of measured and predicted phases of these elements, in the same method. Most of those were relaxed by a learned potential and then loosely by DFT, which in a few left the potential's cell as it was.", "In our tests the cohesive energies of 22 transition metals missed by 0.4 eV per atom on average, and a compound carries its elements' errors in proportion.", "The states at the Fermi level are averaged over about 0.1 eV.", "A label such as V1 counts that element's sites, in the structure's order.", "The formation energy is relative to bcc V and black As (not its usual form).", "r²SCAN can give a metal moments that are too large, or that the real one lacks, and can choose the wrong order.", "r²SCAN's large moments on V made several metals' volumes over 5% too large in our tests."], "caution": "Some of these results are doubtful; see the notes after them.", "values": {"formation_energy_eV_per_atom": -0.579, "energy_above_hull_meV_per_atom": 0, "cohesive_energy_eV_per_atom": 4.65, "band_gap_eV": 0.0, "states_at_fermi_level_per_eV_per_atom": 0.46, "unenhanced_sommerfeld_coefficient_mJ_per_K2_per_mol_of_atoms": 1.08, "density_g_per_cm3": 6.7, "volume_Å3_per_atom": 14.61, "magnetic_order": "antiferromagnetic", "kind_of_order_is_decided_in_this_method": true, "net_moment_μB_per_formula_unit": 0.0, "dimensions_of_bonding": 3, "is_polar": false, "nearest_neighbours_Å": {"V–As": 2.5}, "neighbours": {"V1": "5 As (1 at 2.50, 2 at 2.61 and 2 at 2.62 Å) and 8 V (2 at 2.72, 2 at 3.03 and 4 at 3.35 Å)", "V2": "4 As at 2.60 Å and 9 V at 2.61 to 3.18 Å", "As": "9 V at 2.50 to 2.62 Å"}, "lowest_mixture_of_other_formulas": [{"formula": "V3As", "space_group": "Pm-3n", "share_of_atoms": 0.533, "formation_energy_eV_per_atom": -0.527, "structure_is_from": "the Materials Project"}, {"formula": "V4As3", "space_group": "C2/m", "share_of_atoms": 0.467, "formation_energy_eV_per_atom": -0.629, "structure_is_from": "the Materials Project"}], "energy_above_that_mixture_meV_per_atom": -5}, "measured": ["Measured on V2As (phase not stated): density 6.39 g/cm³."], "structure": {"cell": {"a": 13.084, "b": 5.173, "c": 5.182}, "sites": [["V", "8d", 0.1689, 0, 0], ["V", "8f", 0, 0.2168, 0.2175], ["As", "8d", 0.36, 0, 0]], "relaxed_in": "r²SCAN", "before_relaxation": {"source": "a calculated one from the Open Quantum Materials Database", "space_group": "I4/mmm", "cell": {"a": 3.605, "c": 12.999}, "sites": [["V", "4c", 0, 0.5, 0], ["V", "4e", 0, 0, 0.167], ["As", "4e", 0, 0, 0.3585]]}}, "notes_on_the_results": {"notes": ["The crystal's relaxation began in space group I4/mmm with 6 atoms in the primitive cell, and didn't keep that symmetry.", "Through its 5 As, V1 shares edges with 12 V, and corners with 16 V (V–As–V 122 to 163°). Through its 4 As, V2 shares edges with 10 V, and corners with 12 V (V–As–V 122 to 135°).", "Another structure of this formula, one built by analogy in space group P4/nmm, lies 29 meV per atom above the crystal.", "Against the structure on which the magnetic orders were first compared, the lowest one's relaxation strains the crystal by up to 1.2% and shifts atoms by up to 0.24 Å."]}, "run_times": {"relaxation_and_ground_state": ["The learned potential PET-OMat, first guess at the structure, which DFT may not use (6 atoms): 10 s on 4 vCPUs (AMD EPYC).", "r²SCAN single point, 13 runs: from 7 s (6 atoms, 100 k-points, spin-polarised) to 38 s (12 atoms, 256 k-points, spin-polarised, light settings) on 4 vCPUs (AMD EPYC), summing to 3.9 min.", "r²SCAN single point, 8 runs (12 atoms, spin-polarised): from 7 s (256 k-points, light settings) to 3.1 min (512 k-points) on 16 vCPUs, summing to 5.8 min.", "r²SCAN relaxation, 6 runs (spin-polarised): from 10 s (6 atoms, 512 k-points, 6 steps) to 95 s (12 atoms, 560 k-points, 8 steps) on 16 vCPUs (AMD EPYC), summing to 3.0 min.", "r²SCAN relaxation (6 atoms, 400 k-points, spin-polarised, 6 steps): 28 s on 4 vCPUs (AMD EPYC).", "r²SCAN single point (6 atoms, 100 k-points, spin-polarised): 16 s on 4 vCPUs (AMD EPYC).", "r²SCAN single point with band energies (12 atoms, 512 k-points, bands at 391 k-points, spin-polarised): 1.7 min on 16 vCPUs (AMD EPYC).", "Together these used 3.1 vCPU-hours."]}}